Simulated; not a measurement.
{"step": "Si2H6* + I* → SiH3SiH2* + HI*", "face": "hexagonal MoSi₂(10-11)", "about": "Part of a network of reactions for the thermal atomic layer deposition of MoSi2 on itself. The slab was cut from the crystal at rev-vdW-DF2's lattice (a = 4.612, c = 6.600 Å), and is 6.8 Å thick, with its lowest 45% of atoms held and Si outermost. In rev-vdW-DF2 it had the lowest surface energy, by only 0.7%, of 24 endings of 6 low-index faces that aren't polar, each in its smallest cell, at chemical potentials midway between those of the film's equilibria with its two neighbouring solids. In rev-vdW-DF2's tests of this slab with Cl, CO and an adatom, a finer k-mesh than the energies' moved an energy of adsorption by up to 0.02 eV (1.5%), a wider cell (where the site was the same) by 0.02 eV (1.3%), and more held layers by 0.03 eV (2.0%), where the percentages are of those energies' mean size. The solid MoSi2 of a cycle's reactions is the usual form, against which this one's static energy is +0.028 eV an atom in rev-vdW-DF2. The film is taken to be this form of the crystal, though it may grow in another, or be amorphous.", "method": "Plane-wave PAW DFT in our DFT code. rev-vdW-DF2 made the structures and vibrations, from starts that learned potentials proposed, and r²SCAN+rVV10, optB88-vdW and RPBE are single points on those structures. optB88-vdW is close kin to rev-vdW-DF2, so their agreement shows little, and RPBE has no dispersion, so it binds large fragments too weakly. A star marks what is adsorbed. Each fragment is alone in its cell on a clean face, where a film that grows is crowded and rough. Energies are electronic, with no zero-point energy unless they say so. The slab is Mo18Si42, with its lowest 27 atoms held, in a cell of 1.07 nm² by 25 Å, with a dipole correction. Its k-mesh is 2×2 shifted for structures and 3×3 for energies, which are extrapolated from a Gaussian smearing of 0.2 eV. Each energy had a search for lower electronic states. rev-vdW-DF2's also tested for a magnet, and the other methods have spin only where it found one. Wavenumbers are with the slab held still, so by the reduced mass the stretch of a bond to one of its atoms is too low, by up to about half where that atom is much the lighter. Reactants and products are each at their lowest found, and apart, from runs that aren't among those timed here. For a metal complex that any cycle doses, a whole silane, H2, O2, O3 and N2O, that is only among the forms in which it lands from the gas. Atoms count as bonded within 1.22 times the sum of their covalent radii plus 0.1 Å, and hollows of different stacking aren't told apart.", "search": "The learned potential PET-MAD began 36 scans and 80 guesses with the bonds half made, and refined the lowest, which it also tried at 24 other places. Another learned potential climbed from 32 copies of the lowest tops. DFT tried 3 of the lowest paths, and a lower one may exist. Moves between sites and conformers are taken to be faster than the step. One calculator jumped between all these structures, which is the likely cause of any warning on its trajectory's energy.", "known_errors": ["Against 15 barriers of small molecules on Ru, Rh, Ir and NiAl, derived from measurements (three are those of functionals that match molecular beams, one of them RPBE), the mean absolute error was 0.41 eV (46% of the mean size) in rev-vdW-DF2, 0.50 (55%) in r²SCAN+rVV10, 0.35 (39%) in optB88-vdW and 0.16 (18%) in RPBE. On average rev-vdW-DF2 put the 7 from the gas 0.56 eV (77%) too low, the 5 splittings on the surface 0.29 eV (31%) too low and the 3 recombinations 0.28 eV (22%) too high. In rev-vdW-DF2, 29 differences between them of over 0.2 eV (0.87 on average) were 58% off, and 86% had the right sign. So rev-vdW-DF2 missed our pass mark (0.2 eV and 25%, with differences under 50% off and 85% right in sign). RPBE met it. Trends between faces are barely tested. No measured case had a halogen, a precursor or a large ligand, or was on Mo or a silicide.", "A random 162 steps were searched again on PET-MAD alone, about three times as hard and from another seed. In rev-vdW-DF2 its top was over 0.1 eV lower (about 14% of a typical barrier) in 24, and that much higher in 11. Only 10 of the lower ones were converged saddles that lead to the products, and those were at most 0.5 eV lower.", "As a test of the program alone, VASP made r²SCAN+rVV10 single points on the same structures for 1099 steps of smaller fragments without spin. Its barriers differed from our DFT code's by a mean 0.004 eV (0.6% of their mean size), and by at most 0.03."], "outcome": "The top is a saddle that was converged on DFT's forces, with a negative curvature along its mode. DFT relaxations from its two sides gave the structures before and after it. Those could stop at 0.05 eV/Å, so either may be a shelf and no true minimum.", "top_above_the_reactants_eV": {"r²SCAN+rVV10": 1.49, "optB88-vdW": 1.58, "RPBE": 1.63}, "reaction_energy_eV": {"rev-vdW-DF2": 0.53, "r²SCAN+rVV10": 0.51, "optB88-vdW": 0.75, "RPBE": 0.75, "range": "0.24 eV, 38% of their mean size (0.24 eV without RPBE)", "signs": "agree"}, "rates": {"about": "By transition-state theory, at kT/h over the highest in free energy of the top and the two sides, with no tunnelling, diffusion or count of equivalent paths. Where two fragments meet, a constant is per site, and is to be multiplied by both coverages. The adsorbate's atoms vibrate harmonically on a rigid slab, with imaginary modes and those under 50 cm⁻¹ raised to that, which understates the entropy of what is loosely bound.", "°C": [200, 300, 400], "forward": {"rev-vdW-DF2_zero_point_change_to_the_top_eV": -0.09, "rev-vdW-DF2_prefactor_over_the_top_at_300_°C_per_s": "4.9e+11", "log10_rate_constant_per_s": {"rev-vdW-DF2": [-3.1, -0.5, 1.4], "r²SCAN+rVV10": [-3.2, -0.6, 1.2], "optB88-vdW": [-4.2, -1.4, 0.5], "RPBE": [-4.7, -1.8, 0.2], "range": [1.6, 1.3, 1.2], "range_without_RPBE": [1.1, 0.9, 0.9]}}, "backward": {"rev-vdW-DF2_zero_point_change_to_the_top_eV": 0.04, "rev-vdW-DF2_prefactor_over_the_top_at_300_°C_per_s": "5.1e+13", "log10_rate_constant_per_s": {"rev-vdW-DF2": [3.2, 5.1, 6.4], "r²SCAN+rVV10": [2.8, 4.7, 6.1], "optB88-vdW": [4.4, 6.1, 7.2], "RPBE": [3.9, 5.7, 6.9], "range": [1.6, 1.4, 1.1], "range_without_RPBE": [1.6, 1.4, 1.1]}}}, "in_rev-vdW-DF2": {"apart": {"Si2H6*": "no bond to the slab", "I*": "I to 1 Mo and 1 Si", "HI*": "no bond to the slab", "SiH3SiH2*": "Si to 1 Si; Si to 1 Mo and 1 Si; H to 1 Mo and 1 Si; H to 1 Si"}, "along_the_path": {"before": {"parting_Si1–H4_Å": 1.49, "forming_H4–I9_Å": 5.77, "bonded": "I to 1 Mo and 1 Si"}, "top": {"eV_against_the_top_on_the_structures_mesh": 0.0, "parting_Si1–H4_Å": 2.12, "forming_H4–I9_Å": 1.76, "bonded": "Si to 1 Si; I to 1 Mo and 1 Si"}, "after": {"eV_against_the_top_on_the_structures_mesh": -0.42, "parting_Si1–H4_Å": 3.35, "forming_H4–I9_Å": 1.68, "bonded": "Si to 1 Si; I to 1 Mo and 1 Si"}}, "at_the_top": {"bonds_to_the_slab_Å": {"Si1–Si(s)": [2.41], "I9–Mo(s)": [2.89], "I9–Si(s)": [3.02]}, "own_bonds_Å": {"Si1–H2": 1.51, "Si1–H3": 1.5, "Si1–Si5": 2.38, "Si5–H6": 1.5, "Si5–H7": 1.5, "Si5–H8": 1.5, "H4–I9": 1.76}, "bader_charge_e": -0.01, "bader_charges_e": {"Si1": 1.31, "H2": -0.63, "H3": -0.61, "H4": -0.07, "Si5": 1.94, "H6": -0.65, "H7": -0.64, "H8": -0.65, "I9": 0.0}, "work_function_eV": {"clean": 5.07, "with_it": 4.62}, "d_band_centre_of_the_bonded_atoms_when_clean_eV": -0.1, "largest_move_of_a_slab_atom_Å": 1.11, "wavenumbers_cm-1": "177i 44 50 71 75 84 94 119 155 252 392 418 458 477 502 602 654 837 896 906 910 1194 2053 2097 2122 2135 2142", "structure_Å": "Si1 0.00 0.00 2.26; H2 1.02 -0.79 3.03; H3 0.50 1.41 2.26; H4 -0.97 -1.88 2.11; Si5 -2.10 0.04 3.37; H6 -3.17 -0.55 2.51; H7 -2.46 1.45 3.68; H8 -2.03 -0.74 4.65; I9 -1.42 -3.48 1.55; Si(s) 0.20 -0.67 -0.05; Mo(s) -0.85 -2.74 -1.19; Si(s) -4.00 -4.38 0.27"}}, "notes": ["Si2H6* is taken as it lands from the gas, with no full bond from its Si to the slab. A form with one may be much lower, and may be the one in which it lands on another face."], "notes_on_the_results": {"doubts": ["I* moves an atom of the slab by 0.85 Å, so it doesn't simply lie on the face as that was cut.", "The top moves an atom of the slab by 1.11 Å, so it doesn't simply lie on the face as that was cut."]}, "run_times": ["a search for a fragment's poses with the learned potential PET-MAD (68 atoms): 454 s on 16 vCPUs (Intel Xeon).", "a search for a step's saddles with the learned potential PET-MAD (69 atoms): 3,710 s on 16 vCPUs (Intel Xeon).", "rev-vdW-DF2 search for a saddle and its ends in our DFT code, with the learned potential PET-MAD choosing the steps, 2 runs (69 atoms): 494 to 668 s each on 16 vCPUs (AMD EPYC, Intel Xeon).", "rev-vdW-DF2 relaxation of a slab in our DFT code (60 atoms): 35 s on 16 vCPUs (Intel Xeon).", "rev-vdW-DF2 single point on a slab in our DFT code, with a search for lower electronic states, 3 runs (60 to 69 atoms): 21 to 313 s each on 16 vCPUs (AMD EPYC, Intel Xeon).", "r²SCAN+rVV10 single point on a slab in our DFT code, with a search for lower electronic states, 2 runs (60 to 69 atoms): 78 to 94 s each on 16 vCPUs (AMD EPYC, Intel Xeon).", "optB88-vdW single point on a slab in our DFT code, with a search for lower electronic states, 2 runs (60 to 69 atoms): 34 to 38 s each on 16 vCPUs (AMD EPYC, Intel Xeon).", "RPBE single point on a slab in our DFT code, with a search for lower electronic states, 2 runs (60 to 69 atoms): 33 to 42 s each on 16 vCPUs (Intel Xeon).", "searches for saddles and their ends with a learned potential, and not DFT (69 atoms): 29 s on one shared H100.", "rev-vdW-DF2 force constants of an adsorbate by finite differences in our DFT code, 2 runs (69 atoms): 265 to 267 s each on 16 vCPUs (AMD EPYC)."]}